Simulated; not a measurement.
{"material": "amorphous Si₂N₂O", "defect": "interstitial C", "method": "These results are calculated by density functional theory, in the hybrid HSE06 unless a key names another functional. The film is modelled by 6 periodic cells, with no surface, which were chosen from 32 for a low energy, a wide gap and few dangling bonds. First the learned potential PET-MAD-S 1.6 quenched 1 from the melt at about 60 K/ps, with springs to keep hot anions from pairing; learned NEP potentials quenched 5 from the melt at about 4 K/ps and a chosen density, with springs against gas molecules, and the learned PET-MAD-S 1.6 annealed those. r²SCAN then aged each by keeping whichever of over 100 local disturbances lowered it, and r²SCAN+rVV10 relaxed it to zero stress. Plain r²SCAN then relaxed its atoms once more. Each site is a random hollow of a cell. The film only relaxes about the defect, and isn't melted or annealed with it, so an impurity that was there during growth may be bonded otherwise. The search can move the defect by a bond or more, and to another place at each charge. Our plane-wave PAW DFT code relaxed each charge at fixed volume and spin, first in r²SCAN (500 eV) from distorted starts and from the neighbouring charges' structures, and then in HSE06 (450 eV) from the best of those, at the k-point (¼, ¼, ¼), with Γ too for the band edges. Spin–orbit coupling and zero-point motion are left out. Charged cells have Kumagai and Oba's correction, and vertical levels that of Gake et al., both in our own code, with the film's dielectric constants from perturbation theory in r²SCAN, at Γ in one to three of its cells.", "known_error": "In our tests, mostly on vacancies, H and main-group guests in oxides and nitrides, a site's thermodynamic level in HSE06 moved by 0.05 eV in VASP at the same structures (root mean square), by 0.2 in a cell four times as large, and by 0.2 with 60% more starts, which moved a mean of six sites by 0.1. Most hardly moved, and a few by 1 eV or more. Those starts moved HSE06's vertical levels by 0.4 eV, and formation energies in both HSE06 and r²SCAN by 0.2, apart from two sites in Si₃N₄. Where we compared them, HSE06's gaps of such cells lay from about 1.5 eV under measured ones (SiO₂ and AlN) to about 1 over (Nb₂O₅), so whether a level near an edge is in a real film's gap isn't settled.", "check_against_measurements": "We found no measured level of an identified defect in an amorphous nitride. In HSE06, eleven vertical levels in amorphous oxides were 0.9 eV from measured absorption, photoemission and detrapping energies (root mean square), which misses our bar of 0.6, though an absorption also has the attraction that these leave out. The error in a change was 1.2 eV, against 2.1 for predicting none. HSE06's thermodynamic levels in two silicate glasses failed against redox potentials in melts: under 80% of pairs were in order, and changes were worse than predicting none. A melt compensates each charge and these cells don't, and the errors follow the defect's charge, by about 1 eV for each unit.", "definitions": "A level is the Fermi level at which two relaxed charges are equal in energy, whatever barrier lies between them. A vertical level keeps the atoms of its first charge, and has no attraction between electron and hole. Each method's edges are its own highest filled and lowest empty levels of the same cell with nothing added. They can be tail states, and they and the film's own traps can lie on the miscoordinated atoms that a fast quench leaves. U is the level at which a charge gains an electron less that at which it loses one. It is given only at sites where every carrier is on or beside the defect, and the spin on the C changes in both steps with no bond between anions made or broken, so its mean needn't be the difference of the mean levels. A carrier counts as spread if under about half of it lies in a sphere of 15 atoms' volume. So small a cell can't hold a shallow, hydrogen-like state. A state with no unpaired electron is spin-restricted. Each method has its own state of each charge, which is the lowest that it found, except that one with a spread carrier has to be 0.7 eV lower to count, and one with a carrier trapped elsewhere 0.5 eV. Charges that weren't tried can be lower, as the film itself can trap further carriers. A bond is any contact within 0.45 Å of the covalent radii's sum that no third atom bridges at over 80°. Formation energies have the Fermi level at the method's own valence edge, and exchange atoms with graphite. They leave out what the glass itself gained, where undoing the defect shows a gain. If the C held all the change, its formal valence would be the charge. An atom's spin or share is that in its Voronoi cell.", "charges_tried": ["+2", "+1", "0", "−1", "−2"], "charges_left_out_as_too_large_for_the_cell": ["+4", "+3", "−3", "−4"], "site": "2 of 6", "place_angstrom": [5.58, 8.42, 8.41], "the_host_cells_atoms_by_number_of_bonds_in_r2scan": {"N": {"3": 44}, "O": {"2": 21, "3": 1}, "Si": {"4": 43, "5": 1}}, "structure_before_relaxing_made_from_the_r2scan_host": {"lattice_angstrom": [[11.263, -0.016, 0.034], [-0.017, 10.903, 0.056], [0.034, 0.056, 10.665]], "positions_angstrom": {"N1": [6.02, 0.72, 3.54], "N2": [8.65, 7.94, 7.77], "N3": [4.71, 7.51, 4.01], "N4": [7.74, 3.04, 8.18], "N5": [6.32, 3.41, 5.76], "N6": [2.37, 7.29, 5.45], "N7": [6.5, 10.7, 0.97], "N8": [9.62, 5.68, 1.91], "N9": [10.69, 3.6, 8.2], "N10": [6.73, 6.62, 5.93], "N11": [1.25, 10.53, 1.09], "N12": [2.36, 8.03, 0.31], "N13": [1.79, 3.39, 8.07], "N14": [4.74, 6.95, 9.86], "N15": [2.64, 7.97, 8.29], "N16": [6.69, 5.69, 8.48], "N17": [4.61, 8.49, 6.54], "N18": [7.08, 6.24, 0.83], "N19": [3.99, 10.61, 2.2], "N20": [11.16, 1.14, 9.6], "N21": [6.16, 3.87, 10.51], "N22": [10.05, 3.63, 3.53], "N23": [0.13, 8.1, 6.72], "N24": [7.45, 0.67, 6.04], "N25": [9.88, 1.01, 4.5], "N26": [3.45, 3.3, 0.99], "N27": [0.91, 2.76, 0.24], "N28": [10.05, 10.53, 7.37], "N29": [9.3, 9.41, 5.38], "N30": [0.41, 9.38, 9.29], "N31": [7.08, 8.58, 10.02], "N32": [9.05, 10.04, 9.87], "N33": [0.37, 3.45, 5.36], "N34": [3.88, 5.75, 7.33], "N35": [4.93, 4.99, 4.56], "N36": [2.87, 6.47, 2.73], "N37": [0.07, 6.18, 4.13], "N38": [4.34, 9.75, 10.13], "N39": [4.14, 2.52, 3.79], "N40": [4.3, 4.11, 8.98], "N41": [4.5, 10.82, 5.25], "N42": [9.05, 2.83, 6.14], "N43": [6.81, 9.15, 4.66], "N44": [0.33, 7.7, 1.61], "O45": [0.87, 5.58, 6.73], "O46": [2.13, 9.99, 6.81], "O47": [8.67, 4.71, 10.08], "O48": [5.34, 8.25, 1.4], "O49": [2.15, 9.01, 3.32], "O50": [10.62, 1.09, 1.84], "O51": [9.45, 7.24, 10.31], "O52": [1.65, 5.37, 0.57], "O53": [4.24, 11.06, 7.78], "O54": [6.55, 0.19, 8.98], "O55": [9.15, 7.69, 3.39], "O56": [7.66, 3.94, 2.01], "O57": [3.64, 3.22, 6.32], "O58": [5.13, 4.85, 2.14], "O59": [8.9, 5.35, 7.1], "O60": [8.79, 10.11, 2.89], "O61": [8.21, 1.54, 2.19], "O62": [2.38, 0.68, 3.57], "O63": [4.5, 1.57, 9.88], "O64": [5.68, 2.27, 1.63], "O65": [7.86, 5.13, 4.17], "O66": [1.39, 3.97, 2.74], "Si67": [9.17, 3.78, 7.54], "Si68": [4.98, 9.83, 1.1], "Si69": [5.76, 7.96, 5.31], "Si70": [3.78, 10.08, 6.59], "Si71": [7.27, 4.25, 9.29], "Si72": [7.35, 10.28, 10.2], "Si73": [10.47, 6.95, 2.75], "Si74": [2.31, 10.43, 2.49], "Si75": [4.16, 0.69, 3.67], "Si76": [7.44, 2.35, 6.53], "Si77": [3.55, 8.22, 9.74], "Si78": [7.74, 6.49, 7.34], "Si79": [1.84, 6.79, 1.35], "Si80": [8.65, 8.37, 9.45], "Si81": [8.77, 5.95, 0.44], "Si82": [2.97, 7.76, 3.92], "Si83": [6.52, 4.7, 1.21], "Si84": [4.6, 3.12, 10.29], "Si85": [6.26, 10.78, 5.0], "Si86": [4.7, 3.4, 5.12], "Si87": [1.82, 3.86, 1.15], "Si88": [3.39, 7.29, 6.86], "Si89": [8.44, 8.99, 4.02], "Si90": [8.8, 4.58, 2.96], "Si91": [10.44, 10.63, 9.03], "Si92": [3.3, 4.08, 7.65], "Si93": [0.54, 2.77, 9.19], "Si94": [6.69, 1.04, 2.08], "Si95": [9.17, 0.13, 5.87], "Si96": [4.92, 0.19, 9.16], "Si97": [4.42, 5.98, 3.3], "Si98": [4.96, 5.7, 8.7], "Si99": [6.57, 5.06, 5.15], "Si100": [0.39, 1.11, 0.57], "Si101": [9.43, 0.71, 2.86], "Si102": [6.05, 7.44, 0.16], "Si103": [0.29, 4.42, 3.88], "Si104": [0.62, 4.0, 6.96], "Si105": [0.92, 8.96, 0.34], "Si106": [0.73, 6.83, 5.68], "Si107": [1.29, 8.92, 7.8], "Si108": [9.85, 8.82, 6.84], "Si109": [4.48, 3.11, 2.29], "Si110": [10.15, 2.64, 4.91], "C111": [5.58, 8.42, 8.41]}}, "gap_in_hse06_ev": 4.63, "gap_in_r2scan_ev": 3.67, "levels": [{"charges": "+2/+1", "above_valence_edge_in_hse06_ev": 1.76, "below_conduction_edge_in_hse06_ev": 2.87, "above_valence_edge_in_r2scan_ev": 1.06}, {"charges": "+1/0", "above_valence_edge_in_hse06_ev": 1.61, "below_conduction_edge_in_hse06_ev": 3.02, "above_valence_edge_in_r2scan_ev": 0.79}, {"charges": "0/−1", "above_valence_edge_in_hse06_ev": 2.44, "below_conduction_edge_in_hse06_ev": 2.19, "above_valence_edge_in_r2scan_ev": 1.75}, {"charges": "−1/−2", "above_valence_edge_in_hse06_ev": 3.35, "below_conduction_edge_in_hse06_ev": 1.27, "above_valence_edge_in_r2scan_ev": 2.76}, {"charges": "+2/0", "above_valence_edge_in_hse06_ev": 1.68, "below_conduction_edge_in_hse06_ev": 2.94, "above_valence_edge_in_r2scan_ev": 0.92}], "vertical_levels": [{"from_charge": "+2", "to_charge": "+1", "above_valence_edge_in_hse06_ev": 2.9, "below_conduction_edge_in_hse06_ev": 1.72}, {"from_charge": "+1", "to_charge": "+2", "above_valence_edge_in_hse06_ev": 0.39, "below_conduction_edge_in_hse06_ev": 4.23}, {"from_charge": "+1", "to_charge": "0", "above_valence_edge_in_hse06_ev": 3.89, "below_conduction_edge_in_hse06_ev": 0.74}, {"from_charge": "0", "to_charge": "−1", "above_valence_edge_in_hse06_ev": 3.47, "below_conduction_edge_in_hse06_ev": 1.15}, {"from_charge": "−1", "to_charge": "0", "above_valence_edge_in_hse06_ev": 1.43, "below_conduction_edge_in_hse06_ev": 3.2}, {"from_charge": "−1", "to_charge": "−2", "above_valence_edge_in_hse06_ev": 4.73, "below_conduction_edge_in_hse06_ev": -0.11, "notes_on_hse06": ["Here it lies within the conduction band."]}, {"from_charge": "−2", "to_charge": "−1", "above_valence_edge_in_hse06_ev": 1.15, "below_conduction_edge_in_hse06_ev": 3.48}], "u_by_charge_in_hse06_ev": {"+1": -0.15, "0": 0.83, "−1": 0.92}, "states_in_hse06": [{"charge": "+2", "unpaired_electrons": 0, "carriers": "on or beside the defect", "lowest_of_the_charges_tried_at_fermi_levels": "below 1.68 eV", "formation_energy_in_r2scan_ev": 1.34, "correction_included_in_hse06_ev": 1.29, "bonds_of_the_added_C": "N at 1.34, N at 1.34, Si at 1.89 Å", "unpaired_electrons_tried_in_either_method": [0, 2], "starts": {"HSE06": 1, "r²SCAN": 35}, "largest_force_ev_per_angstrom": 0.021, "relaxed_positions_of_atoms_that_moved_over_0.15_angstrom": {"N1": [5.75, 0.52, 3.8], "N6": [2.42, 7.48, 5.37], "N7": [6.46, 10.76, 1.12], "N10": [6.84, 6.48, 5.84], "N12": [2.29, 8.03, 0.08], "N14": [4.74, 7.18, 9.78], "N15": [2.86, 8.7, 7.94], "N17": [4.95, 8.54, 6.26], "N19": [3.88, 10.72, 2.23], "N24": [7.6, 0.59, 6.0], "N25": [10.06, 0.99, 4.54], "N29": [9.46, 9.38, 5.34], "N30": [0.25, 9.34, 9.38], "N34": [3.81, 6.01, 7.37], "N38": [4.28, 9.95, 10.2], "N39": [4.01, 2.47, 3.9], "N40": [4.18, 4.37, 9.08], "N41": [3.79, 10.48, 5.5], "N43": [7.08, 9.0, 4.46], "O45": [1.02, 5.6, 6.66], "O46": [1.43, 10.54, 7.16], "O49": [2.19, 8.96, 3.16], "O50": [10.45, 1.24, 1.74], "O53": [4.03, 11.28, 7.88], "O54": [6.45, 0.31, 9.08], "O55": [9.31, 7.61, 3.34], "O56": [7.81, 3.87, 1.8], "O57": [3.69, 3.37, 6.44], "O60": [9.09, 10.06, 2.81], "O61": [8.06, 1.45, 2.74], "O62": [2.2, 0.62, 3.63], "O63": [4.39, 1.76, 9.9], "O64": [5.74, 2.3, 1.88], "O65": [7.81, 5.01, 3.99], "Si69": [6.06, 7.78, 5.07], "Si70": [3.01, 10.4, 7.05], "Si72": [7.27, 10.37, 10.29], "Si73": [10.58, 6.87, 2.68], "Si75": [3.94, 0.65, 3.79], "Si77": [3.59, 8.46, 9.7], "Si82": [3.05, 7.77, 3.79], "Si84": [4.52, 3.29, 10.31], "Si85": [6.5, 10.54, 5.05], "Si88": [3.49, 7.52, 6.7], "Si89": [8.71, 8.95, 3.92], "Si90": [8.86, 4.51, 2.84], "Si92": [3.24, 4.27, 7.7], "Si94": [6.57, 0.99, 2.37], "Si95": [9.33, 0.1, 5.85], "Si96": [4.83, 0.39, 9.24], "Si98": [4.93, 5.88, 8.7], "Si99": [6.62, 4.93, 5.06], "Si107": [1.03, 9.06, 7.86], "C111": [4.91, 9.78, 5.74]}}, {"charge": "+1", "unpaired_electrons": 1, "carriers": "on or beside the defect", "formation_energy_in_r2scan_ev": 2.4, "correction_included_in_hse06_ev": 0.37, "bonds_of_the_added_C": "N at 1.43, N at 1.43, Si at 1.84 Å", "atoms_with_most_spin": [{"atom": "C111", "spin": 0.58}, {"atom": "N17", "spin": 0.12, "from_the_added_atom_angstrom": 1.4, "bonds": "C at 1.43, Si at 1.74, Si at 1.76 Å"}], "unpaired_electrons_tried_in_either_method": [1], "starts": {"HSE06": 1, "r²SCAN": 35}, "largest_force_ev_per_angstrom": 0.039, "relaxed_positions_of_atoms_that_moved_over_0.15_angstrom": {"N1": [5.77, 0.48, 3.84], "N3": [4.81, 7.43, 3.9], "N6": [2.44, 7.45, 5.37], "N7": [6.47, 10.74, 1.13], "N10": [6.85, 6.45, 5.83], "N12": [2.3, 8.01, 0.07], "N14": [4.74, 7.16, 9.79], "N15": [2.87, 8.69, 7.95], "N17": [4.97, 8.45, 6.32], "N24": [7.63, 0.6, 6.02], "N25": [10.07, 0.99, 4.54], "N29": [9.48, 9.38, 5.34], "N30": [0.26, 9.34, 9.37], "N34": [3.79, 5.98, 7.39], "N38": [4.29, 9.94, 10.2], "N39": [4.01, 2.43, 3.92], "N40": [4.19, 4.34, 9.08], "N41": [3.77, 10.45, 5.43], "N43": [7.07, 8.99, 4.52], "O46": [1.46, 10.53, 7.14], "O49": [2.18, 8.94, 3.15], "O50": [10.44, 1.22, 1.74], "O53": [3.95, 11.36, 7.92], "O54": [6.44, 0.3, 9.08], "O55": [9.3, 7.61, 3.35], "O56": [7.82, 3.87, 1.79], "O57": [3.69, 3.35, 6.45], "O60": [9.07, 10.05, 2.83], "O61": [8.06, 1.44, 2.74], "O62": [2.19, 0.62, 3.6], "O63": [4.41, 1.74, 9.96], "O64": [5.75, 2.28, 1.9], "O65": [7.81, 4.98, 3.98], "Si69": [6.01, 7.78, 5.1], "Si70": [3.06, 10.43, 6.98], "Si75": [3.93, 0.58, 3.84], "Si77": [3.59, 8.45, 9.68], "Si82": [3.07, 7.77, 3.8], "Si84": [4.53, 3.28, 10.33], "Si85": [6.47, 10.52, 5.15], "Si88": [3.53, 7.51, 6.7], "Si89": [8.69, 8.94, 3.95], "Si90": [8.86, 4.5, 2.84], "Si92": [3.25, 4.26, 7.71], "Si94": [6.57, 0.95, 2.41], "Si95": [9.34, 0.09, 5.85], "Si96": [4.81, 0.38, 9.23], "Si98": [4.93, 5.86, 8.7], "Si99": [6.61, 4.92, 5.06], "Si107": [1.07, 9.07, 7.84], "Si109": [4.45, 3.03, 2.42], "C111": [4.96, 9.82, 5.93]}}, {"charge": "0", "unpaired_electrons": 0, "carriers": "on or beside the defect", "lowest_of_the_charges_tried_at_fermi_levels": "above 1.68 eV and below 2.44 eV", "formation_energy_in_r2scan_ev": 3.19, "bonds_of_the_added_C": "N at 1.30, Si at 1.93, Si at 1.95 Å", "other_minima": [{"uncorrected_energy_over_this_in_hse06_ev": 0.12, "unpaired_electrons": 0}], "unpaired_electrons_tried_in_either_method": [0, 2], "starts": {"HSE06": 2, "r²SCAN": 39}, "largest_force_ev_per_angstrom": 0.026, "relaxed_positions_of_atoms_that_moved_over_0.15_angstrom": {"N1": [5.9, 0.42, 3.66], "N8": [9.58, 5.81, 2.03], "N15": [2.68, 8.13, 8.16], "N17": [5.65, 9.18, 5.83], "N24": [7.3, 0.74, 6.16], "N29": [8.88, 9.42, 5.42], "N37": [0.29, 6.03, 4.09], "N41": [4.2, 11.35, 5.44], "N43": [7.28, 8.17, 3.56], "N44": [0.43, 7.58, 1.51], "O46": [1.84, 10.23, 6.89], "O53": [4.02, 11.3, 7.95], "O55": [10.05, 7.92, 3.75], "O57": [3.52, 3.32, 6.28], "O60": [9.16, 10.02, 2.75], "O61": [8.15, 1.43, 2.43], "O64": [5.8, 2.25, 1.8], "O65": [7.84, 4.99, 4.22], "Si69": [6.27, 7.82, 4.77], "Si70": [3.43, 10.51, 6.68], "Si73": [10.73, 6.88, 2.77], "Si75": [4.01, 0.74, 3.67], "Si85": [5.92, 10.95, 5.33], "Si89": [8.73, 8.85, 3.82], "Si94": [6.65, 0.91, 2.24], "Si95": [9.0, 0.13, 5.88], "C111": [4.52, 8.91, 6.4]}}, {"charge": "−1", "unpaired_electrons": 1, "carriers": "on or beside the defect", "lowest_of_the_charges_tried_at_fermi_levels": "above 2.44 eV and below 3.35 eV", "formation_energy_in_r2scan_ev": 4.93, "correction_included_in_hse06_ev": 0.17, "bonds_of_the_added_C": "N at 1.40, Si at 1.86, Si at 1.89 Å", "atoms_with_most_spin": [{"atom": "C111", "spin": 0.56}, {"atom": "N17", "spin": 0.21, "from_the_added_atom_angstrom": 1.4, "bonds": "C at 1.40, Si at 1.75, Si at 1.78 Å"}], "unpaired_electrons_tried_in_either_method": [1, 3], "starts": {"HSE06": 1, "r²SCAN": 31}, "largest_force_ev_per_angstrom": 0.009, "relaxed_positions_of_atoms_that_moved_over_0.15_angstrom": {"N1": [5.92, 0.42, 3.67], "N8": [9.58, 5.81, 2.03], "N17": [5.75, 9.18, 5.85], "N24": [7.32, 0.75, 6.14], "N29": [8.91, 9.42, 5.42], "N37": [0.29, 6.02, 4.09], "N41": [4.22, 11.3, 5.45], "N43": [7.3, 8.14, 3.57], "N44": [0.44, 7.58, 1.51], "O46": [1.87, 10.2, 6.91], "O53": [3.96, 11.36, 7.96], "O55": [10.07, 7.93, 3.74], "O57": [3.52, 3.33, 6.28], "O60": [9.15, 10.02, 2.75], "O61": [8.16, 1.43, 2.41], "O63": [4.56, 1.62, 10.03], "O64": [5.81, 2.25, 1.81], "O65": [7.84, 4.98, 4.22], "Si69": [6.26, 7.88, 4.79], "Si70": [3.49, 10.43, 6.71], "Si73": [10.74, 6.88, 2.77], "Si85": [5.93, 10.87, 5.34], "Si88": [3.47, 7.41, 6.79], "Si89": [8.73, 8.84, 3.82], "Si94": [6.65, 0.9, 2.25], "Si95": [9.0, 0.13, 5.88], "C111": [4.57, 8.89, 6.54]}}, {"charge": "−2", "unpaired_electrons": 0, "carriers": "on or beside the defect", "lowest_of_the_charges_tried_at_fermi_levels": "above 3.35 eV", "formation_energy_in_r2scan_ev": 7.7, "correction_included_in_hse06_ev": 0.7, "bonds_of_the_added_C": "N at 1.49, Si at 1.85, Si at 1.91, Si at 1.92 Å", "other_minima": [{"uncorrected_energy_over_this_in_hse06_ev": 0.26, "unpaired_electrons": 0}], "unpaired_electrons_tried_in_either_method": [0, 2], "starts": {"HSE06": 2, "r²SCAN": 27}, "largest_force_ev_per_angstrom": 0.016, "relaxed_positions_of_atoms_that_moved_over_0.15_angstrom": {"N1": [5.93, 0.49, 3.67], "N8": [9.6, 5.82, 2.02], "N15": [2.66, 8.13, 8.22], "N17": [5.7, 9.21, 5.73], "N24": [7.33, 0.76, 6.14], "N27": [1.04, 2.66, 0.19], "N29": [8.93, 9.42, 5.41], "N36": [2.95, 6.12, 2.46], "N37": [0.28, 5.98, 4.09], "N41": [4.24, 11.45, 5.46], "N43": [7.38, 8.13, 3.52], "N44": [0.47, 7.57, 1.51], "O46": [1.83, 10.23, 6.89], "O49": [2.31, 8.96, 3.38], "O52": [1.58, 5.27, 0.42], "O53": [4.05, 11.12, 7.92], "O55": [10.14, 7.94, 3.75], "O56": [7.87, 3.94, 1.87], "O57": [3.5, 3.36, 6.27], "O58": [5.31, 4.75, 2.22], "O60": [9.23, 10.02, 2.74], "O61": [8.18, 1.42, 2.4], "O64": [5.8, 2.24, 1.76], "O65": [7.79, 4.97, 4.15], "O66": [1.38, 3.78, 2.67], "Si69": [6.29, 7.92, 4.72], "Si70": [3.44, 10.45, 6.59], "Si73": [10.78, 6.87, 2.78], "Si79": [1.98, 6.67, 1.25], "Si82": [3.34, 8.25, 4.45], "Si85": [5.93, 10.9, 5.33], "Si89": [8.79, 8.84, 3.81], "Si94": [6.66, 0.93, 2.24], "Si95": [9.0, 0.13, 5.88], "Si103": [0.38, 4.27, 3.86], "C111": [4.27, 8.9, 6.01]}}]}